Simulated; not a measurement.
{"formula": "Ca2MgPt7P3", "space_group": "I-4m2", "property": "orbital make-up of the electronic states", "method": {"name": "r²SCAN, with Löwdin's projections of the states", "program": "our DFT code", "known_error": "In our tests on 61 crystals, our DFT code and VASP agreed within 0.05 eV on a centre and 1 point on a share nine times in ten, but another choice of orbitals often changes a share by 10 to 60% of itself, and typically moves a centre by 0.1 eV, or by 0.3 for an early metal's d and 0.7 for a metal's p."}, "notes": ["Our DFT code projects the states on free atoms' orbitals, made orthogonal by Löwdin's method, and our own script averages over energy, so counts and shares are approximate.", "A shell's centre is the mean energy of the middle 80% of its filled states, over all its element's atoms, and its marks are the means around their 10% and 90% points. Its count includes its share of the bonds, so a formally empty shell has one too.", "Energies are from the Fermi level, and states are counted down to −12 eV, or −17 for P 3p. A shell may have gaps between its marks, so its centre is a mean and needn't be a level. Weight in a distant band can pull a mark far out, and the centre too.", "Densities of states are of both spins, and are converged to about 5%, except beside narrow peaks and in dips. Those at the Fermi level are averaged over about 0.1 eV, so beside a steep edge they take in its tail.", "The rest of the states lies in shells that aren't named, such as most elements' outer s, or in no orbital, as between the atoms. Most metals' empty p shells aren't projected on, so their neighbours' counts and shares take in part of that weight.", "The empty d shell of Ca is projected on for the shares, and not for the counts.", "The d shell of Ca is wide enough to take in part of the neighbours' states, so its weight at the Fermi level can be too high.", "These states are calculated without spin–orbit coupling, which would split Pt 5d."], "structure": {"cell": {"a": 4.031, "c": 26.885}, "sites": [["Ca", "4e", 0, 0, 0.1657], ["Mg", "2a", 0, 0, 0], ["Pt", "2b", 0, 0, 0.5], ["Pt", "4e", 0, 0, 0.2926], ["Pt", "4f", 0, 0.5, 0.0735], ["Pt", "4f", 0, 0.5, 0.575], ["P", "2c", 0, 0.5, 0.25], ["P", "4e", 0, 0, 0.3775]], "relaxed_in": "r²SCAN", "starting_structure": "a calculated one, made by putting other elements into a structure from the Materials Project or the Crystallography Open Database and relaxing it with the learned potential PET-OMat"}, "values": {"filled_shells": {"Pt 5d": {"electrons_per_atom": 9.0, "centre_eV": -3.73, "lower_mark_eV": -6.1, "upper_mark_eV": -1.6}, "P 3p": {"electrons_per_atom": 3.8, "centre_eV": -4.95, "lower_mark_eV": -7.4, "upper_mark_eV": -0.9}}, "states_at_the_fermi_level_per_eV_per_atom": 0.27, "mean_states_per_eV_per_atom_in_ranges_from_the_fermi_level": {"−1.5 to 0 eV": 0.45, "−0.3 to 0 eV": 0.27, "0 to 0.3 eV": 0.29, "0 to 1.5 eV": 0.3}, "shares_at_the_fermi_level_percent": {"Pt 5d": 48, "P 3p": 25, "Ca 3d": 8, "the rest": 19}, "states_at_the_fermi_level_per_eV_per_atom_of_its_element": {"Ca 3d": 0.14, "Pt 5d": 0.24, "P 3p": 0.3}}, "ground_state": {"method": "r²SCAN", "program": "our DFT code", "energy_above_hull_meV_per_atom": 0, "magnetic_order": "none"}, "notes_on_the_results": {"notes": ["Within 1.5 eV of the Fermi level the density of states, per eV and atom and averaged over about 0.1 eV, is highest (0.59) at −0.95 eV. Within 1.5 eV of the Fermi level it is lowest (0.25) at −0.05 eV."]}, "run_times": {"this_property": ["Our DFT code, r²SCAN single point with density of states, 2 runs (13 atoms, 9×9×9 k-mesh, 17×17×17 k-mesh for the density of states): 82 s to 1.8 min each on 16 vCPUs (AMD EPYC).", "Of these, the runs added for the analysis of the shells (methods run: r²SCAN) used 29 vCPU-minutes.", "Of these, the runs added for the analysis of the Fermi level (methods run: r²SCAN) used 22 vCPU-minutes.", "A calculation may also rest on runs that weren't added for it."]}}